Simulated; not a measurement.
{"formula": "Ba2Ru3O10", "space_group": "C2/m", "property": "phonon spectrum", "method": {"name": "harmonic phonons by finite displacements in r²SCAN", "program": "Our DFT code for the forces and phonopy 4.13 for the interpolation, with our own scripts for the force constants and sums", "known_error": "In our tests of r²SCAN, 11 of 136 crystals with a measured structure had an imaginary mode, and in 7 crystals whose lowest mode was at 20i to 73i cm⁻¹, VASP's lay within 9 cm⁻¹ of it."}, "notes": ["The force constants are from frozen waves at 6 distinct wavevectors, on a superlattice that is at least 11 Å across.", "The zone's boundary is listed only where a wave doubles the cell.", "A negative frequency is an imaginary one.", "Wavevectors q are in the reciprocal axes of the conventional cell.", "The remaining notes are on the crystal's structure and ground state.", "r²SCAN can choose the wrong magnetic order, or give one to a crystal that really has none."], "caution": "Some of these results are doubtful; see the notes after them.", "values": {"has_imaginary_modes": true, "most_imaginary_frequency_cm-1": -70, "most_imaginary_at": "q = (1/2, 1/2, 0)", "highest_frequency_cm-1": 739, "optical_frequencies_at_gamma_cm-1": [-36, 81, 83, 85, 115, 116, 120, 132, 147, 152, 158, 163, 176, 205, 238, 250, 291, 301, 313, 324, 342, 348, 376, 383, 400, 411, 441, 443, 447, 463, 468, 507, 541, 551, 581, 604, 608, 648, 656, 665, 685, 731], "frequencies_at_zone_boundary_cm-1": {"q = (1/2, 1/2, 0)": [-70, 50, 56, 66, 72, 80, 94, 102, 118, 118, 136, 161, 164, 172, 178, 209, 214, 234, 265, 276, 285, 329, 345, 361, 383, 384, 397, 411, 424, 433, 445, 446, 472, 485, 500, 547, 554, 564, 612, 624, 636, 638, 665, 700, 717], "q = (1, 0, 0)": [-52, 20, 63, 68, 73, 85, 87, 89, 103, 111, 130, 150, 163, 163, 167, 184, 206, 240, 254, 291, 299, 315, 319, 340, 349, 372, 373, 413, 414, 443, 445, 456, 458, 465, 508, 542, 559, 582, 608, 608, 646, 653, 656, 720, 739], "q = (1/2, 1/2, 1/2)": [-13, 60, 61, 75, 76, 93, 95, 111, 121, 132, 137, 146, 163, 170, 172, 208, 223, 230, 254, 256, 318, 321, 333, 355, 356, 392, 398, 409, 413, 428, 434, 468, 473, 482, 526, 536, 563, 597, 602, 618, 640, 657, 660, 694, 713], "q = (1, 0, 1/2)": [30, 39, 64, 76, 87, 88, 94, 108, 117, 123, 126, 151, 162, 169, 174, 206, 237, 237, 246, 274, 280, 284, 311, 322, 371, 373, 399, 409, 420, 427, 455, 464, 478, 484, 512, 541, 555, 578, 592, 617, 658, 675, 678, 716, 722], "q = (0, 0, 1/2)": [53, 57, 66, 67, 76, 84, 92, 106, 123, 130, 133, 149, 162, 177, 184, 202, 235, 244, 258, 276, 279, 289, 310, 322, 374, 380, 400, 407, 411, 430, 459, 465, 471, 478, 511, 540, 562, 578, 613, 635, 655, 657, 679, 688, 716]}, "dispersion_cm-1": {"(ζ, 0, 0)": {"ζ = 0": [-36, 0, 0, 0, 81, 83, 85, 115, 116, 120, 132, 147, 152, 158, 163, 176, 205, 238, 250, 291, 301, 313, 324, 342, 348, 376, 383, 400, 411, 441, 443, 447, 463, 468, 507, 541, 551, 581, 604, 608, 648, 656, 665, 685, 731], "ζ = 1/2*": [-40, 13, 45, 52, 73, 77, 86, 107, 112, 115, 129, 150, 157, 163, 163, 181, 205, 239, 252, 290, 300, 314, 321, 341, 349, 374, 376, 405, 415, 443, 444, 446, 465, 468, 507, 542, 555, 582, 606, 608, 644, 656, 658, 711, 732], "ζ = 1": [-52, 20, 63, 68, 73, 85, 87, 89, 103, 111, 130, 150, 163, 163, 167, 184, 206, 240, 254, 291, 299, 315, 319, 340, 349, 372, 373, 413, 414, 443, 445, 456, 458, 465, 508, 542, 559, 582, 608, 608, 646, 653, 656, 720, 739]}, "(0, ζ, 0)": {"ζ = 0": [-36, 0, 0, 0, 81, 83, 85, 115, 116, 120, 132, 147, 152, 158, 163, 176, 205, 238, 250, 291, 301, 313, 324, 342, 348, 376, 383, 400, 411, 441, 443, 447, 463, 468, 507, 541, 551, 581, 604, 608, 648, 656, 665, 685, 731], "ζ = 1/2*": [-72, 49, 57, 67, 70, 77, 99, 103, 114, 117, 137, 160, 164, 171, 179, 209, 213, 233, 265, 276, 286, 329, 346, 361, 384, 384, 397, 410, 424, 434, 446, 446, 472, 485, 499, 547, 548, 567, 612, 624, 636, 640, 666, 697, 718], "ζ = 1": [-52, 20, 63, 68, 73, 85, 87, 89, 103, 111, 130, 150, 163, 163, 167, 184, 206, 240, 254, 291, 299, 315, 319, 340, 349, 372, 373, 413, 414, 443, 445, 456, 458, 465, 508, 542, 559, 582, 608, 608, 646, 653, 656, 720, 739]}, "(0, 0, ζ)": {"ζ = 0": [-36, 0, 0, 0, 81, 83, 85, 115, 116, 120, 132, 147, 152, 158, 163, 176, 205, 238, 250, 291, 301, 313, 324, 342, 348, 376, 383, 400, 411, 441, 443, 447, 463, 468, 507, 541, 551, 581, 604, 608, 648, 656, 665, 685, 731], "ζ = 1/4*": [32, 36, 49, 72, 80, 88, 98, 110, 121, 131, 136, 139, 157, 168, 171, 184, 223, 237, 256, 281, 296, 302, 310, 322, 370, 379, 388, 399, 409, 441, 452, 463, 465, 468, 509, 540, 559, 593, 603, 608, 648, 658, 671, 686, 729], "ζ = 1/2": [53, 57, 66, 67, 76, 84, 92, 106, 123, 130, 133, 149, 162, 177, 184, 202, 235, 244, 258, 276, 279, 289, 310, 322, 374, 380, 400, 407, 411, 430, 459, 465, 471, 478, 511, 540, 562, 578, 613, 635, 655, 657, 679, 688, 716]}}, "density_of_states": {"bin_width_cm-1": 40, "percent_of_modes": [2, 8, 9, 8, 7, 5, 4, 5, 5, 6, 8, 6, 4, 4, 3, 5, 6, 3, 1], "percent_imaginary": 0.8}, "mean_frequency_cm-1": null, "zero_point_energy_meV_per_atom": null, "vibrational_entropy_J_per_K_mol_atoms": null, "isochoric_heat_capacity_J_per_K_mol_atoms": null}, "structure": {"cell": {"a": 11.756, "b": 5.762, "c": 6.516, "beta": 104.77}, "sites": [["Ba", "4i", 0.3274, 0, 0.8476], ["Ru", "2a", 0, 0, 0], ["Ru", "4h", 0, 0.2362, 0.5], ["O", "4i", 0.1232, 0, 0.5428], ["O", "4i", 0.1584, 0, 0.088], ["O", "4i", 0.3939, 0, 0.4663], ["O", "8j", 0.0106, 0.2492, 0.8026]], "relaxed_in": "r²SCAN", "starting_structure": "a calculated one from the Open Quantum Materials Database"}, "ground_state": {"method": "r²SCAN", "program": "our DFT code", "energy_above_hull_meV_per_atom": 61, "magnetic_order": "antiferromagnetic"}, "notes_on_the_results": {"notes": ["With so small a gap the electrons are smeared by 0.15 eV, as a metal's are, which can put some of them across it.", "The band gap in r²SCAN is too small for Born charges, so the LO–TO splitting is left out near Γ, and the top of each band of modes may be too low. So may the highest frequency, and any gap between the bands may be too wide or not be real.", "There are imaginary modes at 4 of the 6 wavevectors that were calculated. The lowest calculated mode is 70i cm⁻¹ at q = (1/2, 1/2, 0). It has 71% of its kinetic energy on Ru and 27% on O, and moves the atoms mostly along c. O moves furthest. So the crystal would distort at 0 K, unless zero-point motion prevents it. Heat can make such a structure stable, which harmonic phonons can't show.", "The sums over the modes don't count as values, since they need every mode to be real. With every imaginary mode, which is 0.8% of all, taken as a real one of the same size, the sums over the zone give a mean frequency of 336 cm⁻¹, a zero-point energy of 62.4 meV per atom, and at 298 K an entropy of 22.9 and a heat capacity of 19.4 J/(K·mol of atoms). The lowest gap in the spectrum runs from 679 to 685 cm⁻¹.", "The forces are those of its calculated antiferromagnetic order at 0 K.", "The dispersion's lines are in the reciprocal axes of the conventional cell, and run from Γ up to the wave that doubles the primitive cell. A point with * is interpolated, which is least sure for the lowest branches, and can make a real mode imaginary. A mode with * that lies below the lowest calculated one may be the interpolation's own error. Without the LO–TO splitting, its longitudinal modes may be too low at ζ = 0, and any interpolated point is less sure.", "The remaining notes are on the crystal's structure and ground state.", "Another structure of this formula, one built by analogy with a form of Ba₂Os₃O₁₀, in space group C2/m too but with its atoms arranged differently, lies 36 meV per atom below the crystal.", "Against the structure on which the magnetic orders were first compared, the lowest one's relaxation strains the crystal by up to 3.4% and shifts atoms by up to 0.10 Å.", "Without a U, the gap in r²SCAN of a compound with moments on an open d shell can be several times too narrow.", "The ground state leaves out spin–orbit coupling, which is strong on Ru, and can change or remove the moments, and with them the order and any gap."]}, "run_times": {"this_property": ["Our DFT code, r²SCAN single point, 122 runs (spin-polarised): from 94 s (30 atoms, 96 k-points) to 4.4 min (60 atoms, 48 k-points) on 16 vCPUs (AMD EPYC), summing to 6.1 h.", "phonopy, phonon spectrum and thermal properties from given force constants (15 atoms): 2 s on 4 vCPUs (AMD EPYC).", "phonopy, phonon density of states from given force constants (15 atoms): 2 s on 4 vCPUs (AMD EPYC).", "phonopy, phonon dispersion from given force constants (15 atoms): 1 s on 4 vCPUs (AMD EPYC).", "Together these used 98 vCPU-hours."]}}